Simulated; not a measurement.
{"series": "Fluorite oxides with 2 Gd on cation sites and 1 anion vacancy, in a cell of 32 formula units, as a (001) film at +3% strain", "what_changes": "the host", "about": "These values are gathered from the members' own records, and the series may have further members that aren't given here. A pair of members is compared in the methods that have both. The methods disagree on it if two put it in opposite orders, each by more than any stated margin, and it's otherwise too close to tell if one is within that margin. Signs are counted likewise. A percentage is null where the mean size is within the margin. Agreement between methods doesn't show that they're right.", "quantities": [{"quantity": "the monoclinic (P2₁/c) phase's energy over that of the polar phase in the film's named orientation, in meV per formula unit", "methods_and_checks": ["DFT, from structures that the learned potential PET-MAD proposed. Each semilocal functional has its own relaxations, and any other method is a single point on those of r²SCAN+rVV10. A film is a bulk cell, strained from its own composition's stress-free polar phase. This phase takes its lowest orientation on that plane in r²SCAN+rVV10, while the polar one that it's set against isn't turned. The other methods mostly keep that orientation, which needn't be their lowest. The nearest checks against measurements follow, for r²SCAN+rVV10. The tetragonal phase's energy over the monoclinic's at 0 K, against the heats of that change in hot HfO2 and ZrO2: 28% too high on 2 values (mark 30%); the change is 98% off. This missed our marks. Whether the dopants with which one lab found a high remanent polarisation (Y, La, Sr, Ba, Nd, Sm and Er) favour polar over monoclinic HfO2, at 6.25%, more than those with a low one (Al, Ga, In, Mg, Co and Ni): 42 of 42 pairs go the right way. This met our marks. The order within either group wasn't tested. Which way HfO2's phases move with more Y, Sr, Ba, Mg or Ce, against experiment: 5 of 6 go the right way. This met our marks. The wrong one is Mg's."], "members": [{"member": "Hf0.5Zr0.5O2", "note": "The polar phase isn't kept in r²SCAN.", "r²SCAN+rVV10": -89.0, "PBEsol": -105.7, "LDA": -97.3, "HSE06": -113.3}, {"member": "HfO2", "note": "The polar phase isn't kept in r²SCAN.", "r²SCAN+rVV10": -95.5, "PBEsol": -110.9, "LDA": -103.7, "HSE06": -111.9}, {"member": "ZrO2", "r²SCAN+rVV10": -86.2, "r²SCAN": -99.9, "PBEsol": -103.5, "LDA": -94.0, "HSE06": -116.9}], "agreement": {"margin": 2.0, "all methods": {"on_each_member's_sign": {"agree": 3, "disagree": 0}, "on_each_pair's_order": {"agree": 0, "disagree": 2, "too_close_to_tell": 1}}, "PBEsol against r²SCAN+rVV10": {"on_each_member's_sign": {"agree": 3, "disagree": 0}, "on_each_pair's_order": {"agree": 3, "disagree": 0}, "mean_difference": -16.5, "mean_absolute_difference_as_percent_of_the_mean_size": 18.2, "mean_absolute_difference_in_changes_between_members_as_percent_of_their_mean_size": 20.4}, "LDA against r²SCAN+rVV10": {"on_each_member's_sign": {"agree": 3, "disagree": 0}, "on_each_pair's_order": {"agree": 3, "disagree": 0}, "mean_difference": -8.1, "mean_absolute_difference_as_percent_of_the_mean_size": 9.0, "mean_absolute_difference_in_changes_between_members_as_percent_of_their_mean_size": 5.4}, "HSE06 against r²SCAN+rVV10": {"on_each_member's_sign": {"agree": 3, "disagree": 0}, "on_each_pair's_order": {"agree": 0, "disagree": 2, "too_close_to_tell": 1}, "mean_difference": -23.8, "mean_absolute_difference_as_percent_of_the_mean_size": 26.4, "mean_absolute_difference_in_changes_between_members_as_percent_of_their_mean_size": 153.8}}}, {"quantity": "the tetragonal (P4₂/nmc) phase's energy over that of the polar phase in the film's named orientation, in meV per formula unit", "methods_and_checks": ["DFT, from structures that the learned potential PET-MAD proposed. Each semilocal functional has its own relaxations, and any other method is a single point on those of r²SCAN+rVV10. A film is a bulk cell, strained from its own composition's stress-free polar phase. This phase takes its lowest orientation on that plane in r²SCAN+rVV10, while the polar one that it's set against isn't turned. The other methods mostly keep that orientation, which needn't be their lowest. The nearest checks against measurements follow, for r²SCAN+rVV10. The tetragonal phase's energy over the monoclinic's at 0 K, against the heats of that change in hot HfO2 and ZrO2: 28% too high on 2 values (mark 30%); the change is 98% off. This missed our marks. Whether the dopants with which one lab found a high remanent polarisation (Y, La, Sr, Ba, Nd, Sm and Er) favour polar over monoclinic HfO2, at 6.25%, more than those with a low one (Al, Ga, In, Mg, Co and Ni): 42 of 42 pairs go the right way. This met our marks. The order within either group wasn't tested. Which way HfO2's phases move with more Y, Sr, Ba, Mg or Ce, against experiment: 5 of 6 go the right way. This met our marks. The wrong one is Mg's."], "members": [{"member": "Hf0.5Zr0.5O2", "note": "The polar phase isn't kept in r²SCAN. Its own record lists a doubt. The cell that is listed as tetragonal is so only on average. It has distorted with the cell's own period, and only 15% of the Hf and Zr that could have eight bonds keep them. An undistorted tetragonal phase would lie higher.", "PBEsol": 52.2, "LDA": 50.3, "HSE06": 62.3}, {"member": "HfO2", "note": "The polar phase isn't kept in r²SCAN. Its own record lists a doubt. The cell that is listed as tetragonal is so only on average. It has distorted with the cell's own period, and only 8% of the Hf and Zr that could have eight bonds keep them. An undistorted tetragonal phase would lie higher.", "r²SCAN+rVV10": -3.8, "PBEsol": -11.2, "LDA": 1.3, "HSE06": -17.7}, {"member": "ZrO2", "note": "Its own record lists a doubt. The cell that is listed as tetragonal is so only on average. It has distorted with the cell's own period, and only 8% of the Hf and Zr that could have eight bonds keep them. An undistorted tetragonal phase would lie higher. In r²SCAN, the tetragonal phase distorted past our own limits for counting it as that phase.", "PBEsol": -16.6, "LDA": -5.6, "HSE06": -29.7}]}, {"quantity": "the best-oriented polar phase's energy over that of the polar phase in the film's named orientation, in meV per formula unit", "methods_and_checks": ["DFT, from structures that the learned potential PET-MAD proposed. Each semilocal functional has its own relaxations, and any other method is a single point on those of r²SCAN+rVV10. A film is a bulk cell, strained from its own composition's stress-free polar phase. This phase takes its lowest orientation on that plane in r²SCAN+rVV10, while the polar one that it's set against isn't turned. The other methods mostly keep that orientation, which needn't be their lowest. The nearest checks against measurements follow, for r²SCAN+rVV10. The tetragonal phase's energy over the monoclinic's at 0 K, against the heats of that change in hot HfO2 and ZrO2: 28% too high on 2 values (mark 30%); the change is 98% off. This missed our marks. Whether the dopants with which one lab found a high remanent polarisation (Y, La, Sr, Ba, Nd, Sm and Er) favour polar over monoclinic HfO2, at 6.25%, more than those with a low one (Al, Ga, In, Mg, Co and Ni): 42 of 42 pairs go the right way. This met our marks. The order within either group wasn't tested. Which way HfO2's phases move with more Y, Sr, Ba, Mg or Ce, against experiment: 5 of 6 go the right way. This met our marks. The wrong one is Mg's."], "members": [{"member": "Hf0.5Zr0.5O2", "note": "The polar phase isn't kept in r²SCAN.", "r²SCAN+rVV10": -24.7, "PBEsol": -22.9, "LDA": -23.1, "HSE06": -23.2}, {"member": "HfO2", "note": "The polar phase isn't kept in r²SCAN.", "r²SCAN+rVV10": -26.9, "PBEsol": -24.7, "LDA": -24.9, "HSE06": -22.9}, {"member": "ZrO2", "r²SCAN+rVV10": -24.0, "r²SCAN": -23.4, "PBEsol": -22.4, "LDA": -22.7, "HSE06": -24.4}], "agreement": {"margin": 2.0, "all methods": {"on_each_member's_sign": {"agree": 3, "disagree": 0}, "on_each_pair's_order": {"agree": 0, "disagree": 0, "too_close_to_tell": 3}}, "PBEsol against r²SCAN+rVV10": {"on_each_member's_sign": {"agree": 3, "disagree": 0}, "on_each_pair's_order": {"agree": 1, "disagree": 0, "too_close_to_tell": 2}, "mean_difference": 1.87, "mean_absolute_difference_as_percent_of_the_mean_size": 7.4, "mean_absolute_difference_in_changes_between_members_as_percent_of_their_mean_size": null}, "LDA against r²SCAN+rVV10": {"on_each_member's_sign": {"agree": 3, "disagree": 0}, "on_each_pair's_order": {"agree": 1, "disagree": 0, "too_close_to_tell": 2}, "mean_difference": 1.63, "mean_absolute_difference_as_percent_of_the_mean_size": 6.5, "mean_absolute_difference_in_changes_between_members_as_percent_of_their_mean_size": null}, "HSE06 against r²SCAN+rVV10": {"on_each_member's_sign": {"agree": 3, "disagree": 0}, "on_each_pair's_order": {"agree": 0, "disagree": 0, "too_close_to_tell": 3}, "mean_difference": 1.7, "mean_absolute_difference_as_percent_of_the_mean_size": 7.8, "mean_absolute_difference_in_changes_between_members_as_percent_of_their_mean_size": null}}}, {"quantity": "the polar phase's gap, in eV", "methods_and_checks": ["DFT, from structures that the learned potential PET-MAD proposed. Each semilocal functional has its own relaxations, and any other method is a single point on those of r²SCAN+rVV10. A film is a bulk cell, strained from its own composition's stress-free polar phase. The gap counts a defect's level. The nearest checks against measurements follow. The HSE06 gap, against a film of Hf0.5Zr0.5O2: 6% too high on 1 value (mark 10%). This met our marks."], "members": [{"member": "Hf0.5Zr0.5O2", "note": "The polar phase isn't kept in r²SCAN.", "r²SCAN+rVV10": 3.76, "PBEsol": 3.38, "LDA": 3.32, "HSE06": 4.87}, {"member": "HfO2", "note": "The polar phase isn't kept in r²SCAN.", "r²SCAN+rVV10": 3.84, "PBEsol": 3.46, "LDA": 3.37, "HSE06": 4.96}, {"member": "ZrO2", "r²SCAN+rVV10": 3.86, "r²SCAN": 3.93, "PBEsol": 3.44, "LDA": 3.4, "HSE06": 4.96}], "agreement": {"margin": 0.03, "all methods": {"on_each_member's_sign": {"agree": 3, "disagree": 0}, "on_each_pair's_order": {"agree": 2, "disagree": 0, "too_close_to_tell": 1}}, "PBEsol against r²SCAN+rVV10": {"on_each_member's_sign": {"agree": 3, "disagree": 0}, "on_each_pair's_order": {"agree": 2, "disagree": 0, "too_close_to_tell": 1}, "mean_difference": -0.393, "mean_absolute_difference_as_percent_of_the_mean_size": 10.3, "mean_absolute_difference_in_changes_between_members_as_percent_of_their_mean_size": 40.0}, "LDA against r²SCAN+rVV10": {"on_each_member's_sign": {"agree": 3, "disagree": 0}, "on_each_pair's_order": {"agree": 2, "disagree": 0, "too_close_to_tell": 1}, "mean_difference": -0.457, "mean_absolute_difference_as_percent_of_the_mean_size": 12.0, "mean_absolute_difference_in_changes_between_members_as_percent_of_their_mean_size": 30.0}, "HSE06 against r²SCAN+rVV10": {"on_each_member's_sign": {"agree": 3, "disagree": 0}, "on_each_pair's_order": {"agree": 2, "disagree": 0, "too_close_to_tell": 1}, "mean_difference": 1.11, "mean_absolute_difference_as_percent_of_the_mean_size": 29.1, "mean_absolute_difference_in_changes_between_members_as_percent_of_their_mean_size": 20.0}}}, {"quantity": "the barrier to uniform reversal across the cation planes, in meV per formula unit", "methods_and_checks": ["DFT, from structures that the learned potential PET-MAD proposed. Each semilocal functional has its own relaxations, and any other method is a single point on those of r²SCAN+rVV10. A film is a bulk cell, strained from its own composition's stress-free polar phase. A barrier is its top over the starting state, so it leaves out the larger climb from any lower structure on the way. Barriers have no measured values. The nearest checks against measurements follow, for r²SCAN+rVV10. The steepest slope of a uniform reversal's energy against its polarisation, on the route where it's least, against the coercive fields along c of (111) HfO2 films with Ce, Y or Zr: 7.7 times as large on 5 values (mark 50%). This missed our marks. Films switch by nuclei and moving walls."], "members": [{"member": "Hf0.5Zr0.5O2", "note": "The polar phase isn't kept in r²SCAN.", "r²SCAN+rVV10": 154.7, "PBEsol": 155.3, "LDA": 138.6, "HSE06": 196.2}, {"member": "HfO2", "note": "The polar phase isn't kept in r²SCAN.", "r²SCAN+rVV10": 169.7, "PBEsol": 169.3, "LDA": 153.0, "HSE06": 207.8}, {"member": "ZrO2", "r²SCAN+rVV10": 154.3, "r²SCAN": 176.2, "PBEsol": 154.8, "LDA": 137.6, "HSE06": 200.9}], "agreement": {"margin": 2.0, "all methods": {"on_each_member's_sign": {"agree": 3, "disagree": 0}, "on_each_pair's_order": {"agree": 2, "disagree": 0, "too_close_to_tell": 1}}, "PBEsol against r²SCAN+rVV10": {"on_each_member's_sign": {"agree": 3, "disagree": 0}, "on_each_pair's_order": {"agree": 2, "disagree": 0, "too_close_to_tell": 1}, "mean_difference": 0.233, "mean_absolute_difference_as_percent_of_the_mean_size": 0.3, "mean_absolute_difference_in_changes_between_members_as_percent_of_their_mean_size": 6.5}, "LDA against r²SCAN+rVV10": {"on_each_member's_sign": {"agree": 3, "disagree": 0}, "on_each_pair's_order": {"agree": 2, "disagree": 0, "too_close_to_tell": 1}, "mean_difference": -16.5, "mean_absolute_difference_as_percent_of_the_mean_size": 10.3, "mean_absolute_difference_in_changes_between_members_as_percent_of_their_mean_size": 3.9}, "HSE06 against r²SCAN+rVV10": {"on_each_member's_sign": {"agree": 3, "disagree": 0}, "on_each_pair's_order": {"agree": 2, "disagree": 0, "too_close_to_tell": 1}, "mean_difference": 42.1, "mean_absolute_difference_as_percent_of_the_mean_size": 26.4, "mean_absolute_difference_in_changes_between_members_as_percent_of_their_mean_size": 55.2}}}, {"quantity": "the barrier on the lowest free path found, in meV per formula unit", "methods_and_checks": ["DFT, from structures that the learned potential PET-MAD proposed. Each semilocal functional has its own relaxations, and any other method is a single point on those of r²SCAN+rVV10. A film is a bulk cell, strained from its own composition's stress-free polar phase. A barrier is its top over the starting state, so it leaves out the larger climb from any lower structure on the way. On a free path the rows of atoms needn't reverse in step, so its barrier depends on the cell's size. The main method is r²SCAN+rVV10. The other methods have only the saddle that is highest in the main one. Barriers have no measured values. The nearest checks against measurements follow, for r²SCAN+rVV10. The steepest slope of a uniform reversal's energy against its polarisation, on the route where it's least, against the coercive fields along c of (111) HfO2 films with Ce, Y or Zr: 7.7 times as large on 5 values (mark 50%). This missed our marks. Films switch by nuclei and moving walls."], "members": [{"member": "Hf0.5Zr0.5O2", "note": "The polar phase isn't kept in r²SCAN. Its rows are in step at its top. Not every route had a reversed state to search towards. Its own record lists a doubt. In PET-MAD the free path passes through a structure 97 meV per formula unit below both polar states. The barrier that is given counts from the start, and the climb out of that structure is larger. The structure found as the free path's top lies no higher than an end of its path in HSE06 (16.1 meV per formula unit), so it's no top there, and isn't given as a barrier.", "r²SCAN+rVV10": 20.2, "PBEsol": 18.1, "LDA": 22.8}, {"member": "HfO2", "note": "The polar phase isn't kept in r²SCAN. Its rows are in step at its top. Not every route had a reversed state to search towards. Its own record lists a doubt. In PET-MAD the free path passes through a structure 108 meV per formula unit below both polar states. The barrier that is given counts from the start, and the climb out of that structure is larger.", "r²SCAN+rVV10": 23.2, "PBEsol": 19.9, "LDA": 25.2, "HSE06": 19.0}, {"member": "ZrO2", "note": "Its own record lists a doubt. In PET-MAD the free path passes through a structure 90 meV per formula unit below both polar states. The barrier that is given counts from the start, and the climb out of that structure is larger. The structure found as the free path's top lies no higher than an end of its path in HSE06 (-1.7 meV per formula unit), so it's no top there, and isn't given as a barrier.", "r²SCAN": 1.5, "PBEsol": 3.7, "LDA": 8.6}]}, {"quantity": "the polarisation that reverses by the tetragonal structure, in μC/cm²", "methods_and_checks": ["DFT, from structures that the learned potential PET-MAD proposed. Each semilocal functional has its own relaxations, and any other method is a single point on those of r²SCAN+rVV10. A film is a bulk cell, strained from its own composition's stress-free polar phase. The nearest checks against measurements follow, for r²SCAN+rVV10. The polarisation by the tetragonal route, against spontaneous ones inferred from Y-doped HfO2 films: 12% off on 3 values (mark 20%). This met our marks. That polarisation, against √3 times the remanent one of (111) HfO2 films with Ce, Y or Zr: 2.1 times as large on 5 values (mark 20%); the changes are 46% off; 2 of 2 go the right way. This missed our marks. A remanent value counts only the part of a film that is polar and switches."], "members": [{"member": "Hf0.5Zr0.5O2", "note": "The polar phase isn't kept in r²SCAN.", "r²SCAN+rVV10": 36.5, "PBEsol": 37.4, "LDA": 42.1}, {"member": "HfO2", "note": "The polar phase isn't kept in r²SCAN.", "r²SCAN+rVV10": 37.0, "PBEsol": 37.5, "LDA": 42.4}, {"member": "ZrO2", "note": "Its own record lists a doubt. In r²SCAN, the reversed state of the route by the tetragonal structure relaxed to a structure nearer to the monoclinic phase.", "r²SCAN+rVV10": 36.3, "PBEsol": 37.8, "LDA": 42.3}], "agreement": {"margin": 0.3, "all methods": {"on_each_member's_sign": {"agree": 3, "disagree": 0}, "on_each_pair's_order": {"agree": 0, "disagree": 0, "too_close_to_tell": 3}}, "PBEsol against r²SCAN+rVV10": {"on_each_member's_sign": {"agree": 3, "disagree": 0}, "on_each_pair's_order": {"agree": 0, "disagree": 0, "too_close_to_tell": 3}, "mean_difference": 0.967, "mean_absolute_difference_as_percent_of_the_mean_size": 2.6, "mean_absolute_difference_in_changes_between_members_as_percent_of_their_mean_size": 142.9}, "LDA against r²SCAN+rVV10": {"on_each_member's_sign": {"agree": 3, "disagree": 0}, "on_each_pair's_order": {"agree": 0, "disagree": 0, "too_close_to_tell": 3}, "mean_difference": 5.67, "mean_absolute_difference_as_percent_of_the_mean_size": 15.5, "mean_absolute_difference_in_changes_between_members_as_percent_of_their_mean_size": 85.7}}}, {"quantity": "the polarisation that reverses across the cation planes, in μC/cm²", "methods_and_checks": ["DFT, from structures that the learned potential PET-MAD proposed. Each semilocal functional has its own relaxations, and any other method is a single point on those of r²SCAN+rVV10. A film is a bulk cell, strained from its own composition's stress-free polar phase. The nearest checks against measurements follow, for r²SCAN+rVV10. The polarisation by the tetragonal route, against spontaneous ones inferred from Y-doped HfO2 films: 12% off on 3 values (mark 20%). This met our marks. That polarisation, against √3 times the remanent one of (111) HfO2 films with Ce, Y or Zr: 2.1 times as large on 5 values (mark 20%); the changes are 46% off; 2 of 2 go the right way. This missed our marks. A remanent value counts only the part of a film that is polar and switches."], "members": [{"member": "Hf0.5Zr0.5O2", "note": "The polar phase isn't kept in r²SCAN.", "r²SCAN+rVV10": 71.7, "PBEsol": 71.4, "LDA": 68.5}, {"member": "HfO2", "note": "The polar phase isn't kept in r²SCAN.", "r²SCAN+rVV10": 72.9, "PBEsol": 72.7, "LDA": 69.3}, {"member": "ZrO2", "r²SCAN+rVV10": 72.2, "r²SCAN": 75.0, "PBEsol": 71.4, "LDA": 68.9}], "agreement": {"margin": 0.3, "all methods": {"on_each_member's_sign": {"agree": 3, "disagree": 0}, "on_each_pair's_order": {"agree": 2, "disagree": 0, "too_close_to_tell": 1}}, "PBEsol against r²SCAN+rVV10": {"on_each_member's_sign": {"agree": 3, "disagree": 0}, "on_each_pair's_order": {"agree": 2, "disagree": 0, "too_close_to_tell": 1}, "mean_difference": -0.433, "mean_absolute_difference_as_percent_of_the_mean_size": 0.6, "mean_absolute_difference_in_changes_between_members_as_percent_of_their_mean_size": 50.0}, "LDA against r²SCAN+rVV10": {"on_each_member's_sign": {"agree": 3, "disagree": 0}, "on_each_pair's_order": {"agree": 3, "disagree": 0}, "mean_difference": -3.37, "mean_absolute_difference_as_percent_of_the_mean_size": 4.7, "mean_absolute_difference_in_changes_between_members_as_percent_of_their_mean_size": 33.3}}}]}